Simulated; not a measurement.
{"formula": "TlBa5I4", "space_group": "I4/m", "property": "orbital make-up of the electronic states", "method": {"name": "r²SCAN+rVV10, with Löwdin's projections of the states", "program": "our DFT code", "known_error": "In our tests on 61 crystals, our DFT code and VASP agreed within 0.05 eV on a centre and 1 point on a share nine times in ten, but another choice of orbitals often changes a share by 10 to 60% of itself, and typically moves a centre by 0.1 eV, or by 0.3 for an early metal's d and 0.7 for a metal's p."}, "notes": ["Our DFT code projects the states on free atoms' orbitals, made orthogonal by Löwdin's method, and our own script averages over energy, so counts and shares are approximate.", "A shell's centre is the mean energy of the middle 80% of its filled states, over all its element's atoms, and its marks are the means around their 10% and 90% points. Its count includes its share of the bonds, so a formally empty shell has one too.", "Energies are from the Fermi level, and states are counted down to −17 eV. A shell may have gaps between its marks, so its centre is a mean and needn't be a level. Weight in a distant band can pull a mark far out, and the centre too.", "Densities of states are of both spins, and are converged to about 5%, except beside narrow peaks and in dips. Those at the Fermi level are averaged over about 0.1 eV, so beside a steep edge they take in its tail.", "The rest of the states lies in shells that aren't named, such as most elements' outer s, or in no orbital, as between the atoms. Most metals' empty p shells aren't projected on, so their neighbours' counts and shares take in part of that weight.", "The empty d shell of Ba is projected on for the shares, and not for the counts.", "The d shell of Ba is wide enough to take in part of the neighbours' states, so its weight at the Fermi level can be too high.", "These states are calculated without spin–orbit coupling, which would split Ba 5p, I 5p and Tl 6p."], "values": {"filled_shells": {"Tl 6s": {"electrons_per_atom": 1.7, "centre_eV": -6.05, "lower_mark_eV": -6.4, "upper_mark_eV": -5.5}, "Tl 6p": {"electrons_per_atom": 3.9, "centre_eV": -0.57, "lower_mark_eV": -2.7, "upper_mark_eV": -0.3}, "Ba 5p": {"electrons_per_atom": 6.0, "centre_eV": -14.9, "lower_mark_eV": -15.4, "upper_mark_eV": -14.5}, "I 5p": {"electrons_per_atom": 5.7, "centre_eV": -5.4, "lower_mark_eV": -5.9, "upper_mark_eV": -5.1}}, "states_at_the_fermi_level_per_eV_per_atom": 0.33, "mean_states_per_eV_per_atom_in_ranges_from_the_fermi_level": {"−1.5 to 0 eV": 0.47, "−0.3 to 0 eV": 0.36, "0 to 0.3 eV": 0.42, "0 to 1.5 eV": 0.73}, "shares_at_the_fermi_level_percent": {"Ba 5d": 77, "Tl 6p": 11, "I 5p": 4, "the rest": 8}, "states_at_the_fermi_level_per_eV_per_atom_of_its_element": {"Tl 6s": 0.002, "Tl 6p": 0.37, "Ba 5d": 0.51, "I 5p": 0.029}}, "structure": {"cell": {"a": 11.158, "c": 6.999}, "sites": [["Tl", "2a", 0, 0, 0], ["Ba", "2b", 0, 0, 0.5], ["Ba", "8h", 0.0997, 0.2846, 0], ["I", "8h", 0.1921, 0.593, 0]], "relaxed_in": "r²SCAN+rVV10", "starting_structure": "a calculated one from the Alexandria database"}, "ground_state": {"method": "r²SCAN+rVV10", "program": "our DFT code", "energy_above_hull_meV_per_atom": 0, "magnetic_order": "none"}, "notes_on_the_results": {"notes": ["Within 1.5 eV of the Fermi level the density of states, per eV and atom and averaged over about 0.1 eV, is highest (1.50) at −0.55 eV. It stays above half of that from −0.78 to −0.38 eV. Unaveraged, it is under 0.002, as in a gap or a very light band, from about −4.83 to −0.93 eV."]}, "run_times": {"this_property": ["Our DFT code, r²SCAN+rVV10 single point with density of states, 2 runs (10 atoms, 6×6×6 k-mesh, 11×11×11 k-mesh for the density of states): 30 to 61 s each on 16 vCPUs.", "Of these, the runs added for the analysis of the shells (methods run: r²SCAN+rVV10) used 8.0 vCPU-minutes.", "Of these, the runs added for the analysis of the Fermi level (methods run: r²SCAN+rVV10) used 16 vCPU-minutes.", "A calculation may also rest on runs that weren't added for it."]}}